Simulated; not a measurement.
{"formula": "MgNbPt6", "space_group": "P4/mmm", "property": "electric field gradients and quadrupole couplings", "method": {"name": "r²SCAN", "program": "dft", "known_error": "These runs use's own PAW data, which differ from the ground state's."}, "notes": ["The gradients are for atoms at rest. Vzz is the tensor's principal value of largest size. A coupling is the size of eQVzz/h, for the isotope's tabulated quadrupole moment Q (Stone, IAEA, INDC(NDS)-0833, 2021). A site's number counts its element's sites in the structure's order.", "Spin–orbit coupling is left out, which can move the gradients at and beside Pt. In our tests it moved some heavy elements' by next to nothing, and Bi's in Bi₂Se₃ by over half."], "caution": "Some of these results are doubtful; see the notes after them.", "values": {"sites": {"Mg": {"Vzz_1e21_V_per_m2": 0.28, "asymmetry": 0.0, "isotope": "25Mg", "quadrupole_coupling_size_MHz": 1.34, "highest_NQR_line_MHz": 0.403}, "Nb": {"Vzz_1e21_V_per_m2": -0.07, "asymmetry": 0.0, "isotope": "93Nb", "quadrupole_coupling_size_MHz": 0.572, "highest_NQR_line_MHz": 0.095}, "Pt1": {"Vzz_1e21_V_per_m2": -4.22, "asymmetry": 0.0, "Vzz_axis": "along c"}, "Pt2": {"Vzz_1e21_V_per_m2": -6.05, "asymmetry": 0.0, "Vzz_axis": "along c"}, "Pt3": {"Vzz_1e21_V_per_m2": -8.03, "asymmetry": 0.11, "Vzz_axis": "at right angles to c"}}}, "structure": {"cell": {"a": 3.961, "c": 7.853}, "sites": [["Mg", "1a", 0, 0, 0], ["Nb", "1b", 0, 0, 0.5], ["Pt", "1c", 0.5, 0.5, 0], ["Pt", "1d", 0.5, 0.5, 0.5], ["Pt", "4i", 0, 0.5, 0.2543]], "relaxed_in": "r²SCAN", "starting_structure": "a calculated one from the Alexandria database"}, "ground_state": {"method": "r²SCAN", "program": "dft", "energy_above_hull_meV_per_atom": 0, "magnetic_order": "none"}, "notes_on_the_results": {"notes": ["By Löwdin's projections in the DFT code, Pt1's d orbitals hold 9.14 electrons, and dxy + dx²−y² − (dxz + dyz)/2 − dz² is +0.15, with z along the axis of Vzz; Pt2's d orbitals hold 8.93 electrons, and dxy + dx²−y² − (dxz + dyz)/2 − dz² is −0.04, with z along the axis of Vzz; Pt3's d orbitals hold 9.00 electrons, and dxy + dx²−y² − (dxz + dyz)/2 − dz² is +0.04, with z along the axis of Vzz. These counts move charge from anions to cations, so they compare only between sites with like neighbours, and to about 0.03 electron. A positive imbalance makes Vzz more positive, but uneven p orbitals, which aren't counted, often outweigh it.", "The gradient at Pt1, Pt2 and Pt3 is what is left of large parts that cancel.", "At Mg and Nb, a coarser mesh of k-points may change the gradient by up to a quarter, or by 0.04 × 10²¹ V/m² where it is small.", "We haven't compared a gradient at Pt1, Pt2 and Pt3 with measurement, so the known error doesn't cover it."]}, "run_times": {"this_property": ["r²SCAN single point with electric field gradients (8 atoms, 3,150 k-points): 91 s on 4 vCPUs (Intel Xeon).", "r²SCAN single point with electric field gradients on a coarser k-mesh as a check (8 atoms, 1,536 k-points): 59 s on 4 vCPUs (Intel Xeon).", "r²SCAN single point (8 atoms, 810 k-points): 22 s on 4 vCPUs (AMD EPYC).", "Together these used 11 vCPU-minutes."]}}